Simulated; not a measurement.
{"formula": "Ca3Ga2N4", "space_group": "C2/m", "property": "spin–orbit splittings at the band edges", "method": {"name": "r²SCAN with spin–orbit coupling", "program": "dft", "known_error": "In our tests on 11 semiconductors with no atom heavier than tellurium, r²SCAN's split-off energies were typically 5% under the measured ones (in Carrier and Wei, arXiv:cond-mat/0403409), while its gaps are usually too narrow, and its spin splittings have had only one test against measurement (Sakano et al., arXiv:1205.3005)."}, "notes": ["The bands, and so the gap, were made self-consistent with spin–orbit coupling, with no atom moved.", "The crystal has an inversion, which with time reversal keeps every level twofold, so no band's spins are split.", "Coordinates of k are in the reciprocal axes of the conventional cell.", "The remaining notes are on the crystal's structure and ground state.", "The gap in r²SCAN is typically 20 to 30% too narrow, by our tests."], "caution": "The crystal's structure or ground state is in some doubt; see the notes after the results.", "values": {"r²SCAN_gap_without_the_coupling_eV": 1.45, "r²SCAN_gap_with_the_coupling_eV": 1.45, "valence_top_at": "near k = (0.08, 0, 0.17)", "conduction_bottom_at": "Γ", "valence_spin_splitting_meV": 0, "valence_spin_splitting_coefficient_α_eV_Å": 0, "conduction_spin_splitting_meV": 0, "conduction_spin_splitting_coefficient_α_eV_Å": 0}, "structure": {"cell": {"a": 11.468, "b": 3.413, "c": 8.665, "beta": 130.07}, "sites": [["Ca", "2a", 0, 0, 0], ["Ca", "4i", 0.1781, 0, 0.7915], ["Ga", "4i", 0.3649, 0, 0.6429], ["N", "4i", 0.2401, 0, 0.3488], ["N", "4i", 0.4246, 0, 0.1304]], "relaxed_in": "r²SCAN", "starting_structure": "a calculated one from the Alexandria database"}, "ground_state": {"method": "r²SCAN", "program": "dft", "energy_above_hull_meV_per_atom": 15, "magnetic_order": "none"}, "notes_on_the_results": {"notes": ["Without the coupling, neither edge is a threefold level that lies clear of the other bands, so no split-off energy is given.", "The remaining notes are on the crystal's structure and ground state.", "The crystal lies 15 meV per atom above another structure of this formula, a measured one (COD 4323350) in space group C2/c."]}, "run_times": {"this_property": ["r²SCAN+SOC single point with band energies (9 atoms, 81 k-points, with a search for the band edges over many further k-points): 11 s on 16 vCPUs (AMD EPYC)."]}}